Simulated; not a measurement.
{"formula": "C19H16ClNO2", "space_group": "P-1", "property": "spin–orbit splittings at the band edges", "method": {"name": "r²SCAN with spin–orbit coupling", "program": "dft", "known_error": "In our tests on 11 semiconductors with no atom heavier than tellurium, r²SCAN's split-off energies were typically 5% under the measured ones (in Carrier and Wei, arXiv:cond-mat/0403409), while its gaps are usually too narrow, and its spin splittings have had only one test against measurement (Sakano et al., arXiv:1205.3005)."}, "notes": ["The bands, and so the gap, were made self-consistent with spin–orbit coupling, with no atom moved.", "The crystal has an inversion, which with time reversal keeps every level twofold, so no band's spins are split.", "Coordinates of k are in the reciprocal axes of the conventional cell.", "The remaining notes are on the crystal's structure and ground state.", "In a crystal of molecules, the gap in r²SCAN+rVV10 was typically 35 to 45% narrower than by G₀W₀ in our tests."], "structure": {"cell": {"a": 7.953, "b": 10.059, "c": 10.48, "alpha": 109.2, "beta": 103.17, "gamma": 95.22}, "sites": [["C", "2i", 0.0174, 0.2839, 0.4019], ["C", "2i", 0.0494, 0.8751, 0.6545], ["C", "2i", 0.1336, 0.7096, 0.2877], ["C", "2i", 0.1781, 0.4383, 0.3241], ["C", "2i", 0.1868, 0.5941, 0.1803], ["C", "2i", 0.2055, 0.0886, 0.0208], ["C", "2i", 0.2101, 0.4615, 0.1977], ["C", "2i", 0.2364, 0.9634, 0.043], ["C", "2i", 0.2547, 0.5174, 0.9686], ["C", "2i", 0.2585, 0.355, 0.0978], ["C", "2i", 0.281, 0.5494, 0.8524], ["C", "2i", 0.28, 0.3814, 0.9763], ["C", "2i", 0.2948, 0.2216, 0.1197], ["C", "2i", 0.3253, 0.4504, 0.7455], ["C", "2i", 0.3271, 0.281, 0.866], ["C", "2i", 0.3449, 0.3155, 0.753], ["C", "2i", 0.3591, 0.9694, 0.1637], ["C", "2i", 0.417, 0.227, 0.2417], ["C", "2i", 0.4495, 0.1013, 0.2627], ["H", "2i", 0.049, 0.067, 0.3062], ["H", "2i", 0.0161, 0.6685, 0.3102], ["H", "2i", 0.0794, 0.6541, 0.5617], ["H", "2i", 0.0756, 0.9078, 0.5703], ["H", "2i", 0.1074, 0.7955, 0.2484], ["H", "2i", 0.1067, 0.0842, 0.9286], ["H", "2i", 0.1376, 0.314, 0.487], ["H", "2i", 0.1712, 0.9047, 0.7388], ["H", "2i", 0.1623, 0.8607, 0.968], ["H", "2i", 0.2374, 0.7519, 0.3865], ["H", "2i", 0.2651, 0.6544, 0.85], ["H", "2i", 0.3432, 0.4741, 0.6553], ["H", "2i", 0.349, 0.1779, 0.8704], ["H", "2i", 0.3803, 0.8708, 0.1801], ["H", "2i", 0.4864, 0.3292, 0.3207], ["H", "2i", 0.4549, 0.8933, 0.6428], ["O", "2i", 0.056, 0.3226, 0.2883], ["O", "2i", 0.2519, 0.5167, 0.4442], ["N", "2i", 0.2083, 0.6198, 0.0694], ["Cl", "2i", 0.3907, 0.1891, 0.6117]], "relaxed_in": "r²SCAN+rVV10", "starting_structure": "a measured one from the Crystallography Open Database"}, "values": {"r²SCAN_gap_without_the_coupling_eV": 3.06, "r²SCAN_gap_with_the_coupling_eV": 3.06, "valence_top_at": "near k = (0.42, 0.42, −0.25)", "conduction_bottom_at": "near k = (0.33, −0.17, 0)", "valence_spin_splitting_meV": 0, "valence_spin_splitting_coefficient_α_eV_Å": 0, "conduction_spin_splitting_meV": 0, "conduction_spin_splitting_coefficient_α_eV_Å": 0}, "ground_state": {"method": "r²SCAN+rVV10", "program": "dft", "energy_above_hull_meV_per_atom": 213, "magnetic_order": "none"}, "notes_on_the_results": {"notes": ["Without the coupling, neither edge is a threefold level that lies clear of the other bands, so no split-off energy is given.", "The remaining notes are on the crystal's structure and ground state.", "Its volume ends 8% smaller than in the measured structure from which it began. The calculation leaves out thermal and zero-point expansion."]}, "run_times": {"this_property": ["r²SCAN single point, 2 runs (78 atoms): 7 s (12 k-points) and 65 s (60 k-points) on 16 vCPUs.", "r²SCAN single point with band energies, 3 runs (78 atoms, 12 k-points): from 26 s (bands at 15 k-points) to 49 s (bands at 66 k-points) on 16 vCPUs, summing to 1.8 min.", "r²SCAN+SOC single point with band energies (78 atoms, 12 k-points, with a search for the band edges over many further k-points): 32 s on 16 vCPUs (AMD EPYC).", "Together these used 57 vCPU-minutes."]}}